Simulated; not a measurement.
{"formula": "Li2InSbS4", "space_group": "P2/m", "property": "refractive index and optical absorption", "method": {"name": "r²SCAN by independent particles, moved to HSE06's gap, without excitons, local fields, phonons or spin–orbit coupling", "program": "dft", "known_error": "In our tests on 54 crystals with direct gaps over 1.2 eV, it missed the refractive index measured below the gap by 3% on average, while Abbe numbers were about a quarter too high, and absorption near the edge was often only half the measured."}, "notes": ["If p, d or f levels of Sb form a band edge, spin–orbit coupling mixes them, which can shrink the spread between polarisations.", "The onsets share the error of HSE06's gap. In our tests on 150 semiconductors to which it gave 1 to 4 eV, HSE06 missed the measured gap by 0.3 eV on average, and was up to about 1 eV too narrow in ionic ones.", "Coordinates of k are in the reciprocal axes of the conventional cell."], "caution": "The crystal's structure or ground state is in some doubt; see the notes after the results.", "structure": {"cell": {"a": 6.598, "b": 3.816, "c": 6.607, "beta": 109.35}, "sites": [["Li", "1a", 0, 0, 0], ["Li", "1e", 0.5, 0.5, 0], ["In", "1f", 0, 0.5, 0.5], ["Sb", "1g", 0.5, 0, 0.5], ["S", "2m", 0.2379, 0, 0.7452], ["S", "2n", 0.2407, 0.5, 0.2462]], "relaxed_in": "r²SCAN", "starting_structure": "a calculated one from the Alexandria database"}, "values": {"refractive_index_at_long_wavelengths": 2.91, "electronic_permittivity": 8.45, "refractive_index_at_589_nm": 3.43, "refractive_index_at_589_nm_by_polarisation": {"at 9° from c": 3.11, "along b": 3.42, "nearly perpendicular to the bc plane": 3.73}, "birefringence_at_long_wavelengths": 0.169, "birefringence_at_589_nm": 0.62, "abbe_number": null, "onset_of_direct_absorption_at_1_per_μm_eV": 2.13, "onset_above_band_gap_eV": 0.87, "onset_of_direct_absorption_at_10_per_μm_eV": 2.53, "direct_absorption_at_589_nm_per_μm": 0, "efficiency_of_an_ideal_solar_cell_0.5_μm_thick_by_direct_absorption_percent": 10.1}, "ground_state": {"method": "r²SCAN", "program": "dft", "energy_above_hull_meV_per_atom": 60, "magnetic_order": "none"}, "notes_on_the_results": {"notes": ["Every transition is moved up by 0.40 eV, which makes the least direct gap 2.13 eV, as in HSE06. The band gap in HSE06 is 1.27 eV, and without phonons nothing is absorbed between the two.", "The transition across r²SCAN's least direct gap, at the zone-boundary point k = (0.5, 0, 0), is allowed: its Kane energy 2|p|²/m is 1.34 eV, as a mean over polarisations.", "Some polarisation reaches 1 per μm at 2.13 eV, and at 2.37 eV all of them do, a spread of 0.24 eV. The first polarisation lies perpendicular to the bc plane and the last along b, 90° apart.", "Up to 9 eV, the mean ε₂, smoothed by 0.1 eV, has peaks of 5.7 at 2.7 eV, 11 at 3.7 eV and 15 at 5.0 eV.", "The mean index rises by 0.5974 from 656 to 486 nm, for an Abbe number of 4.1, which doesn't count, since the crystal absorbs at or near those wavelengths.", "Sunlight (AM1.5G) offers 36.9 mA/cm² above the band gap of 1.27 eV, of which a film 500 nm thick on a mirror, with no reflection at its front, absorbs 11.7 by direct transitions. With only the radiative loss of a perfect absorber with that gap, a film's efficiency would be 10.1%. With so indirect a gap a real film also absorbs with a phonon's help, as silicon does, and could be far more efficient.", "The remaining notes are on the crystal's structure and ground state.", "Without spin–orbit coupling, a narrow gap in r²SCAN of a compound of Sb, Te, Hg or Tl can be too wide as well as too narrow."]}, "run_times": {"this_property": ["HSE06 single point with band energies (8 atoms, 96 k-points, bands at 3 k-points): 13 s on 16 vCPUs (Intel Xeon).", "r²SCAN single point with independent-particle optics (8 atoms, 120 k-points, 60-point k-mesh for the optics, 60 bands, k·p interpolation between the k-points): 20 s on 4 vCPUs (Intel Xeon).", "r²SCAN single point with independent-particle optics (8 atoms, 120 k-points, 1 k-point for the optics, 14 empty bands): 13 s on 4 vCPUs (Intel Xeon).", "Together these used 5.7 vCPU-minutes."]}}